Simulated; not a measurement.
{"formula": "RhPtGa4", "space_group": "I4_1/amd", "property": "electric field gradients and quadrupole couplings", "method": {"name": "r²SCAN", "program": "dft", "known_error": "These runs use's own PAW data, which differ from the ground state's."}, "notes": ["The gradients are for atoms at rest. Vzz is the tensor's principal value of largest size. A coupling is the size of eQVzz/h, for the isotope's tabulated quadrupole moment Q (Stone, IAEA, INDC(NDS)-0833, 2021).", "Spin–orbit coupling is left out, which can move the gradients at and beside Pt. In our tests it moved some heavy elements' by next to nothing, and Bi's in Bi₂Se₃ by over half.", "We haven't compared a gradient at Pt with measurement, so the known error doesn't cover it."], "caution": "Some of these results are doubtful; see the notes after them.", "structure": {"origin_choice": 2, "cell": {"a": 5.896, "c": 11.767}, "sites": [["Rh", "4a", 0, 0.75, 0.125], ["Pt", "4b", 0, 0.25, 0.375], ["Ga", "16f", 0.2421, 0, 0]], "relaxed_in": "r²SCAN", "starting_structure": "a calculated one from the Alexandria database"}, "values": {"sites": {"Rh": {"Vzz_1e21_V_per_m2": null}, "Pt": {"Vzz_1e21_V_per_m2": 0.52, "asymmetry": 0.0, "Vzz_axis": "along c"}, "Ga": {"Vzz_1e21_V_per_m2": -1.83, "asymmetry": 0.88, "isotope": "69Ga", "quadrupole_coupling_size_MHz": 7.55, "highest_NQR_line_MHz": 4.24}}}, "ground_state": {"method": "r²SCAN", "program": "dft", "energy_above_hull_meV_per_atom": 52, "magnetic_order": "none"}, "notes_on_the_results": {"notes": ["In 10²¹ V/m², Vzz comes out as −0.09 (asymmetry 0.00) at Rh. That isn't given as a value, since it changes much with the k-points.", "At Pt, a coarser mesh of k-points changes the gradient by 14%.", "By Löwdin's projections in the DFT code, Pt's d orbitals hold 9.00 electrons, and dxy + dx²−y² − (dxz + dyz)/2 − dz² is 0.00, with z along the axis of Vzz. These counts move charge from anions to cations, so they compare only between sites with like neighbours, and to about 0.03 electron. A positive imbalance makes Vzz more positive, but uneven p orbitals, which aren't counted, often outweigh it.", "The gradient at Pt is what is left of large parts that cancel.", "At Ga, a coarser mesh of k-points may change the gradient by up to a quarter, or by 0.04 × 10²¹ V/m² where it is small.", "Where the asymmetry is near 1, Vzz's sign and axis say little.", "The remaining notes are on the crystal's structure and ground state.", "The crystal's relaxation began in space group Fddd with 12 atoms in the primitive cell, and ended within 0.03 Å of the higher symmetry of space group I4_1/amd."]}, "run_times": {"this_property": ["r²SCAN single point with electric field gradients (12 atoms, 972 k-points): 62 s on 4 vCPUs (Intel Xeon).", "r²SCAN single point with electric field gradients on a coarser k-mesh as a check (12 atoms, 432 k-points): 41 s on 4 vCPUs (Intel Xeon).", "r²SCAN single point (12 atoms, 432 k-points): 55 s on 4 vCPUs (Intel Xeon).", "Together these used 11 vCPU-minutes."]}}